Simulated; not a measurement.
{"formula": "Mg14CdZnO16", "space_group": "Pmmm", "property": "surface energy and band edges", "of": {"face": "(0 0 1)", "terminations": ["Mg4O4, with Mg4O4 at 2.10 Å and Mg4O4 at 4.19 Å beneath it as cut", "Mg2CdZnO4, with Mg4O4 at 2.16 Å beneath it as cut"]}, "method": {"name": "r²SCAN on a slab, with HSE06 for the band edges that are marked so", "program": "dft", "known_error": "In our tests on ten faces, ionisation energies were on average 0.4 eV off in HSE06 and 0.8 in r²SCAN, and up to 1.1 and 1.7 too low (MgO), and seven faces' affinities 0.3 and 0.4 eV off on average, and up to 0.9 and 1.2; the surface energy is untested."}, "notes": ["The band edges are the crystal's own, and leave out the face's states in the gap, which either side may hold.", "The cut breaks 16.6 Mg–O (2.12 to 2.17 Å), 2.8 Cd–O (2.26 Å) and 2.8 Zn–O (2.19 Å) bonds per nm², for the two new faces together.", "The slab's two sides differ, so its energy and stress are their means, and any pair of numbers is in the order of the terminations.", "The slab is bare and stoichiometric. A learned potential (PET-OMat) chose its cut and starting positions, from which r²SCAN relaxed it, with its middle held. A reconstruction may have been missed.", "The remaining notes are on the crystal's structure and ground state.", "The gap in r²SCAN is typically 20 to 30% too narrow, by our tests."], "values": {"mean_surface_energy_J_per_m2": 0.89, "ionisation_energy_eV": [3.99, 3.82], "electron_affinity_eV": [0.87, 0.7], "ionisation_energy_hse06_eV": [4.71, 4.44], "electron_affinity_hse06_eV": [0.61, 0.33], "empty_surface_states_below_conduction_bottom_eV": 1.39, "mean_tensile_surface_stress_averaged_over_directions_N_per_m": 3.7, "outer_atoms_move_out_from_slab_middle_A": [{"O": {"least": -0.03, "greatest": 0.12}, "Mg": -0.04}, {"Mg": -0.1, "Cd": 0.27, "Zn": -0.09, "O": -0.02}]}, "structure": {"cell": {"a": 4.261, "b": 8.492, "c": 8.517}, "sites": [["Mg", "1a", 0, 0, 0], ["Mg", "1e", 0, 0.5, 0], ["Mg", "2o", 0.5, 0.2507, 0], ["Mg", "2p", 0.5, 0.2558, 0.5], ["Mg", "2s", 0.5, 0, 0.2448], ["Mg", "2t", 0.5, 0.5, 0.2494], ["Mg", "4u", 0, 0.2529, 0.2471], ["Cd", "1c", 0, 0, 0.5], ["Zn", "1g", 0, 0.5, 0.5], ["O", "1b", 0.5, 0, 0], ["O", "1d", 0.5, 0, 0.5], ["O", "1f", 0.5, 0.5, 0], ["O", "1h", 0.5, 0.5, 0.5], ["O", "2m", 0, 0.2517, 0], ["O", "2n", 0, 0.264, 0.5], ["O", "2q", 0, 0, 0.2352], ["O", "2r", 0, 0.5, 0.2429], ["O", "4v", 0.5, 0.2497, 0.251]], "relaxed_in": "r²SCAN", "starting_structure": "a calculated one from the Alexandria database", "slab": {"atoms": 96, "thickness_A": 25.6, "surface_cell": {"a": 4.26, "b": 8.49, "gamma": 90.0}}}, "ground_state": {"method": "r²SCAN", "program": "dft", "energy_above_hull_meV_per_atom": 37, "magnetic_order": "none"}, "run_times": {"this_property": ["The learned potential PET-OMat, first guess at the structure, which DFT may not use (32 atoms): 11 s on 4 vCPUs (Intel Xeon).", "The learned potential PET-OMat, screening and relaxations of candidate slabs, 4 runs: from 30 s (at most 128 atoms, 1 face) to 3.0 min (at most 128 atoms, 12 faces) on 16 vCPUs, summing to 5.8 min.", "r²SCAN single point, 10 runs (cell with vacuum): from 12 s (64 atoms, 15 k-points) to 98 s (160 atoms, 9 k-points) on 16 vCPUs, summing to 7.6 min.", "r²SCAN single point, 5 runs: from 12 s (32 atoms, 45 k-points) to 43 s (64 atoms, 6 k-points, cell with vacuum) on 4 vCPUs (Intel Xeon), summing to 2.1 min.", "r²SCAN relaxation in a fixed cell, 6 runs (cell with vacuum): from 21 s to 47 s (both of those: 64 atoms, 8 k-points, 6 steps) on 16 vCPUs, summing to 3.2 min.", "r²SCAN single point with band energies, 3 runs (cell with vacuum): from 81 s to 1.8 min (both of those: 96 atoms, 15 k-points, bands at 26 k-points) on 16 vCPUs, summing to 4.7 min.", "r²SCAN single point with band energies (32 atoms, 45 k-points, bands at 1 k-point): 17 s on 4 vCPUs (Intel Xeon).", "HSE06 single point with band energies (32 atoms, 45 k-points, bands at 1 k-point): 46 s on 16 vCPUs (Intel Xeon).", "HSE06 single point, 3 runs (cell with vacuum): from 73 s to 3.1 min (both of those: 64 atoms, 6 k-points) on 16 vCPUs (Intel Xeon), summing to 6.3 min.", "Together these used 7.7 vCPU-hours.", "These runs were for 3 cuts of its faces together."]}}